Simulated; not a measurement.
{"formula": "Cu7Sn", "space_group": "Fm-3m", "property": "plasma frequency and Fermi velocity", "method": {"name": "r²SCAN", "program": "The DFT code and BoltzTraP2 26.3.1", "known_error": "In our tests on 28 metals, its plasma frequencies missed the measured ones by 13% in the median and were mostly too high, most of all in the magnets Fe and FeSn, at 1.7 and 2.6 times the measured."}, "notes": ["BoltzTraP2 interpolated the bands from 455 irreducible k-points. The sums over the Fermi surface are at 300 K, without spin–orbit coupling. The plasma frequency is Drude's, unscreened. All electrons are taken to have one mean free path λ, which isn't calculated. Correlations that make electrons heavier are left out.", "The remaining notes are on the crystal's structure and ground state.", "r²SCAN puts grey tin, the reference for Sn, about 0.1 eV per atom too far below white tin, the metal (against the real difference in Mehl et al., arXiv:2010.07168). So a metal's formation energy can be about 0.1 eV too high for each Sn atom, as our fit to measured intermetallics also finds, with a wide scatter. That changes its energy above the hull only where elemental Sn is a competing phase."], "structure": {"cell": {"a": 7.421}, "sites": [["Cu", "4a", 0, 0, 0], ["Cu", "24d", 0, 0.25, 0.25], ["Sn", "4b", 0.5, 0.5, 0.5]], "relaxed_in": "r²SCAN", "starting_structure": "a guess, made by putting other elements into a known structure and scaling its cell"}, "values": {"plasma_frequency_eV": 6.44, "rms_fermi_velocity_1e5_m_per_s": 9.01, "resistivity_times_mean_free_path_1e-16_ohm_m2": 11.4}, "ground_state": {"method": "r²SCAN", "program": "dft", "energy_above_hull_meV_per_atom": 59, "magnetic_order": "none"}, "notes_on_the_results": {"notes": ["On their own k-mesh, these sums have 0.25 states per eV and atom at the Fermi level."]}, "run_times": {"this_property": ["r²SCAN single point with band energies, 3 runs (8 atoms, 432 k-points): from 8 s (bands at 35 k-points) to 15 s (bands at 195 k-points) on 4 vCPUs (AMD EPYC), summing to 32 s.", "r²SCAN single point with band energies, 4 runs (8 atoms, 432 k-points): from 8 s to 11 s (both of those: bands at 320 k-points) on 16 vCPUs (AMD EPYC), summing to 39 s.", "BoltzTraP2, band interpolation and Boltzmann transport, 4 runs (8 atoms, 4 bands): from 7 s (35 irreducible k-points) to 11 s (455 irreducible k-points) on 4 vCPUs (AMD EPYC), summing to 36 s.", "Together these used 15 vCPU-minutes."]}}